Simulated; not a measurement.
{"series": "Ions by the loss of Cl from M(CH2SiMe3)Cl2, in the gas", "what_changes": "the central atom, M", "about": "These values are gathered from the members' own records, and the series may have further members that aren't given here. A pair of members is compared in the methods that have both. The methods disagree on it if two put it in opposite orders, each by more than any stated margin, and it's otherwise too close to tell if one is within that margin. Signs are counted likewise. A percentage is null where the mean size is within the margin. Agreement between methods doesn't show that they're right.", "quantities": [{"quantity": "the threshold at 0 K of dissociative attachment, with the electron on what is lost, in eV", "methods_and_checks": ["A threshold is the least energy that an electron has to bring for the parts at rest, with no barrier or resonance calculated, and a negative one means that the step gives out energy. Single points in PySCF, in a triple-zeta basis with diffuse functions (quadruple zeta for CCSD(T)), on ωB97X-D3(BJ) structures, with a shared spin–orbit shift and, unless the value is vertical, zero-point energy. A member may never have been made. Each ion has the lowest form that any start reached. Other isomers weren't searched for, and may lie lower. Thresholds of attachment aren't checked against measurements."], "members": [{"member": "e⁻ + B(CH2SiMe3)Cl2 → B(CH2SiMe3)Cl + Cl⁻", "ωB97M-V": 1.73, "PBE0-D3(BJ)": 1.63, "r²SCAN-D4": 1.51, "B2GP-PLYP-D3(BJ)": 1.65, "CCSD(T)": 1.68}, {"member": "e⁻ + Al(CH2SiMe3)Cl2 → Al(CH2SiMe3)Cl + Cl⁻", "ωB97M-V": 1.61, "PBE0-D3(BJ)": 1.46, "r²SCAN-D4": 1.46, "B2GP-PLYP-D3(BJ)": 1.53, "CCSD(T)": 1.58}, {"member": "e⁻ + Ga(CH2SiMe3)Cl2 → Ga(CH2SiMe3)Cl + Cl⁻", "ωB97M-V": 0.79, "PBE0-D3(BJ)": 0.79, "r²SCAN-D4": 0.76, "B2GP-PLYP-D3(BJ)": 0.84}, {"member": "e⁻ + In(CH2SiMe3)Cl2 → In(CH2SiMe3)Cl + Cl⁻", "ωB97M-V": 0.37, "PBE0-D3(BJ)": 0.33, "r²SCAN-D4": 0.28, "B2GP-PLYP-D3(BJ)": 0.35}], "agreement": {"margin": 0.05, "all methods": {"on_each_member's_sign": {"agree": 4, "disagree": 0}, "on_each_pair's_order": {"agree": 5, "disagree": 0, "too_close_to_tell": 1}}, "PBE0-D3(BJ) against ωB97M-V": {"on_each_member's_sign": {"agree": 4, "disagree": 0}, "on_each_pair's_order": {"agree": 6, "disagree": 0}, "mean_difference": -0.0725, "mean_absolute_difference_as_percent_of_the_mean_size": 6.4, "mean_absolute_difference_in_changes_between_members_as_percent_of_their_mean_size": 10.4}, "r²SCAN-D4 against ωB97M-V": {"on_each_member's_sign": {"agree": 4, "disagree": 0}, "on_each_pair's_order": {"agree": 5, "disagree": 0, "too_close_to_tell": 1}, "mean_difference": -0.123, "mean_absolute_difference_as_percent_of_the_mean_size": 10.9, "mean_absolute_difference_in_changes_between_members_as_percent_of_their_mean_size": 12.9}, "B2GP-PLYP-D3(BJ) against ωB97M-V": {"on_each_member's_sign": {"agree": 4, "disagree": 0}, "on_each_pair's_order": {"agree": 6, "disagree": 0}, "mean_difference": -0.0325, "mean_absolute_difference_as_percent_of_the_mean_size": 5.1, "mean_absolute_difference_in_changes_between_members_as_percent_of_their_mean_size": 9.2}, "CCSD(T) against ωB97M-V": {"on_each_member's_sign": {"agree": 2, "disagree": 0}, "on_each_pair's_order": {"agree": 1, "disagree": 0}, "mean_difference": -0.04, "mean_absolute_difference_as_percent_of_the_mean_size": 2.4, "mean_absolute_difference_in_changes_between_members_as_percent_of_their_mean_size": 16.7}}}, {"quantity": "the threshold at 0 K of dissociative ionisation, in eV", "methods_and_checks": ["A threshold is the least energy that an electron has to bring for the parts at rest, with no barrier or resonance calculated, and a negative one means that the step gives out energy. Single points in PySCF, in a triple-zeta basis with diffuse functions (quadruple zeta for CCSD(T)), on ωB97X-D3(BJ) structures, with a shared spin–orbit shift and, unless the value is vertical, zero-point energy. A member may never have been made. Each ion has the lowest form that any start reached. Other isomers weren't searched for, and may lie lower. The check that follows covers only the members that are marked as within it. On 16 measured thresholds of dissociative ionisation (of halomethanes, three hydrides and three carbonyls), ωB97M-V is off by a mean of 0.25 eV (2.1%), which passes the limit of 3% that was set beforehand, as do its trends."], "members": [{"member": "e⁻ + B(CH2SiMe3)Cl2 → B(CH2SiMe3)Cl⁺ + Cl + 2 e⁻", "ωB97M-V": 11.23, "PBE0-D3(BJ)": 11.25, "r²SCAN-D4": 11.23, "B2GP-PLYP-D3(BJ)": 11.18, "CCSD(T)": 11.3}, {"member": "e⁻ + Al(CH2SiMe3)Cl2 → Al(CH2SiMe3)Cl⁺ (rearranged) + Cl + 2 e⁻", "note": "Al(CH2SiMe3)Cl⁺ has 1 new Al–C contact at a bonding distance (2.11 Å) and 1 new Al–Si contact at a bonding distance (2.59 Å). So this value isn't comparable with an intact ion's.", "ωB97M-V": 11.33, "PBE0-D3(BJ)": 11.25, "r²SCAN-D4": 11.31, "B2GP-PLYP-D3(BJ)": 11.33, "CCSD(T)": 11.42}, {"member": "e⁻ + Ga(CH2SiMe3)Cl2 → Ga(CH2SiMe3)Cl⁺ + Cl + 2 e⁻", "ωB97M-V": 10.94, "PBE0-D3(BJ)": 10.89, "r²SCAN-D4": 10.98, "B2GP-PLYP-D3(BJ)": 10.9}, {"member": "e⁻ + In(CH2SiMe3)Cl2 → In(CH2SiMe3)Cl⁺ + Cl + 2 e⁻", "ωB97M-V": 10.56, "PBE0-D3(BJ)": 10.46, "r²SCAN-D4": 10.53, "B2GP-PLYP-D3(BJ)": 10.47}], "agreement": {"margin": 0.05, "all methods": {"on_each_member's_sign": {"agree": 4, "disagree": 0}, "on_each_pair's_order": {"agree": 5, "disagree": 0, "too_close_to_tell": 1}}, "PBE0-D3(BJ) against ωB97M-V": {"on_each_member's_sign": {"agree": 4, "disagree": 0}, "on_each_pair's_order": {"agree": 5, "disagree": 0, "too_close_to_tell": 1}, "mean_difference": -0.0525, "mean_absolute_difference_as_percent_of_the_mean_size": 0.6, "mean_absolute_difference_in_changes_between_members_as_percent_of_their_mean_size": 15.0}, "r²SCAN-D4 against ωB97M-V": {"on_each_member's_sign": {"agree": 4, "disagree": 0}, "on_each_pair's_order": {"agree": 6, "disagree": 0}, "mean_difference": -0.0025, "mean_absolute_difference_as_percent_of_the_mean_size": 0.2, "mean_absolute_difference_in_changes_between_members_as_percent_of_their_mean_size": 8.8}, "B2GP-PLYP-D3(BJ) against ωB97M-V": {"on_each_member's_sign": {"agree": 4, "disagree": 0}, "on_each_pair's_order": {"agree": 6, "disagree": 0}, "mean_difference": -0.045, "mean_absolute_difference_as_percent_of_the_mean_size": 0.4, "mean_absolute_difference_in_changes_between_members_as_percent_of_their_mean_size": 10.8}, "CCSD(T) against ωB97M-V": {"on_each_member's_sign": {"agree": 2, "disagree": 0}, "on_each_pair's_order": {"agree": 1, "disagree": 0}, "mean_difference": 0.08, "mean_absolute_difference_as_percent_of_the_mean_size": 0.7, "mean_absolute_difference_in_changes_between_members_as_percent_of_their_mean_size": 20.0}}}, {"quantity": "the threshold at 0 K of dissociative attachment, with the electron on what remains, in eV", "methods_and_checks": ["A threshold is the least energy that an electron has to bring for the parts at rest, with no barrier or resonance calculated, and a negative one means that the step gives out energy. Single points in PySCF, in a triple-zeta basis with diffuse functions (quadruple zeta for CCSD(T)), on ωB97X-D3(BJ) structures, with a shared spin–orbit shift and, unless the value is vertical, zero-point energy. A member may never have been made. Each ion has the lowest form that any start reached. Other isomers weren't searched for, and may lie lower. Thresholds of attachment aren't checked against measurements."], "members": [{"member": "e⁻ + B(CH2SiMe3)Cl2 → B(CH2SiMe3)Cl⁻ + Cl", "ωB97M-V": 4.57, "PBE0-D3(BJ)": 4.68, "r²SCAN-D4": 4.66, "B2GP-PLYP-D3(BJ)": 4.61, "CCSD(T)": 4.43}, {"member": "e⁻ + Al(CH2SiMe3)Cl2 → Al(CH2SiMe3)Cl⁻ + Cl", "ωB97M-V": 3.46, "PBE0-D3(BJ)": 3.45, "r²SCAN-D4": 3.58, "B2GP-PLYP-D3(BJ)": 3.47, "CCSD(T)": 3.37}, {"member": "e⁻ + Ga(CH2SiMe3)Cl2 → Ga(CH2SiMe3)Cl⁻ + Cl", "ωB97M-V": 2.29, "PBE0-D3(BJ)": 2.38, "r²SCAN-D4": 2.41, "B2GP-PLYP-D3(BJ)": 2.35}, {"member": "e⁻ + In(CH2SiMe3)Cl2 → In(CH2SiMe3)Cl⁻ + Cl", "ωB97M-V": 1.66, "PBE0-D3(BJ)": 1.68, "r²SCAN-D4": 1.69, "B2GP-PLYP-D3(BJ)": 1.59}], "agreement": {"margin": 0.05, "all methods": {"on_each_member's_sign": {"agree": 4, "disagree": 0}, "on_each_pair's_order": {"agree": 6, "disagree": 0}}, "PBE0-D3(BJ) against ωB97M-V": {"on_each_member's_sign": {"agree": 4, "disagree": 0}, "on_each_pair's_order": {"agree": 6, "disagree": 0}, "mean_difference": 0.0525, "mean_absolute_difference_as_percent_of_the_mean_size": 1.9, "mean_absolute_difference_in_changes_between_members_as_percent_of_their_mean_size": 4.3}, "r²SCAN-D4 against ωB97M-V": {"on_each_member's_sign": {"agree": 4, "disagree": 0}, "on_each_pair's_order": {"agree": 6, "disagree": 0}, "mean_difference": 0.09, "mean_absolute_difference_as_percent_of_the_mean_size": 3.0, "mean_absolute_difference_in_changes_between_members_as_percent_of_their_mean_size": 3.0}, "B2GP-PLYP-D3(BJ) against ωB97M-V": {"on_each_member's_sign": {"agree": 4, "disagree": 0}, "on_each_pair's_order": {"agree": 6, "disagree": 0}, "mean_difference": 0.01, "mean_absolute_difference_as_percent_of_the_mean_size": 1.5, "mean_absolute_difference_in_changes_between_members_as_percent_of_their_mean_size": 4.2}, "CCSD(T) against ωB97M-V": {"on_each_member's_sign": {"agree": 2, "disagree": 0}, "on_each_pair's_order": {"agree": 1, "disagree": 0}, "mean_difference": -0.115, "mean_absolute_difference_as_percent_of_the_mean_size": 2.9, "mean_absolute_difference_in_changes_between_members_as_percent_of_their_mean_size": 4.5}}}]}